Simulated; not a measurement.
{"formula": "HfVCo", "space_group": "Imma", "property": "plasma frequency and Fermi velocity", "method": {"name": "r²SCAN", "program": "The DFT code and BoltzTraP2 26.3.1", "known_error": "In our tests on 28 metals, its plasma frequencies missed the measured ones by 13% in the median and were mostly too high, most of all in the magnets Fe and FeSn, at 1.7 and 2.6 times the measured."}, "notes": ["BoltzTraP2 interpolated the bands from 369 irreducible k-points. The sums over the Fermi surface are at 300 K, without spin–orbit coupling. The plasma frequency is Drude's, unscreened. All electrons are taken to have one mean free path λ, which isn't calculated. Correlations that make electrons heavier are left out.", "The remaining notes are on the crystal's structure and ground state.", "r²SCAN puts the magnetic metals Cr, Fe and Co too low in energy beside many of their compounds, so one that has been made can seem unstable, most of all where that element is among its competing phases."], "values": {"plasma_frequency_eV": 3.47, "rms_fermi_velocity_1e5_m_per_s": 3.12, "resistivity_times_mean_free_path_1e-16_ohm_m2": 13.7, "lowest_plasma_frequency_eV": 3.2, "highest_plasma_frequency_eV": 3.74, "resistivity_times_mean_free_path_along_best_axis_1e-16_ohm_m2": 11.3, "resistivity_times_mean_free_path_along_worst_axis_1e-16_ohm_m2": 16.4}, "structure": {"cell": {"a": 4.852, "b": 5.139, "c": 7.016}, "sites": [["Hf", "4e", 0, 0.25, 0.6247], ["V", "4c", 0.25, 0.25, 0.25], ["Co", "4a", 0, 0, 0]], "relaxed_in": "r²SCAN", "starting_structure": "a calculated one from the Alexandria database"}, "ground_state": {"method": "r²SCAN", "program": "dft", "energy_above_hull_meV_per_atom": 60, "magnetic_order": "none"}, "notes_on_the_results": {"notes": ["The plasma frequency is 3.74 eV along a, 3.46 along c and 3.20 along b, with a root mean square of 3.47. On their own k-mesh, these sums have 0.69 states per eV and atom at the Fermi level.", "The resistivity times λ is 11.3 × 10⁻¹⁶ Ω m² along a, 14.5 along c and 16.4 along b, with a harmonic mean of 13.7."]}, "run_times": {"this_property": ["r²SCAN single point with band energies, 2 runs (6 atoms, 8×8×8 k-mesh): 15 s (bands at 140 k-points) and 25 s (bands at 320 k-points) on 4 vCPUs (AMD EPYC).", "r²SCAN single point with band energies (6 atoms, 8×8×8 k-mesh, bands at 369 k-points): 9 s on 16 vCPUs (AMD EPYC).", "BoltzTraP2, band interpolation and Boltzmann transport, 2 runs (6 atoms): 4 s (6 bands, 140 irreducible k-points) and 6 s (7 bands, 369 irreducible k-points) on 4 vCPUs (Intel Xeon).", "Together these used 5.7 vCPU-minutes."]}}